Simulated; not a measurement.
{"formula": "RbTl3U2Te6", "space_group": "C2/m", "property": "electric field gradients and quadrupole couplings", "method": {"name": "r²SCAN+rVV10", "program": "dft", "known_error": "In our tests on 74 crystals, none a known magnet or with a U, 83 quadrupole couplings lay typically 10% from the measured ones, but small ones can be far off, and in four salts with nearly degenerate d orbitals Fe's Mössbauer splittings were mostly 1.6 to 3 times too large."}, "notes": ["The gradients are for atoms at rest. Vzz is the tensor's principal value of largest size. A coupling is the size of eQVzz/h, for the isotope's tabulated quadrupole moment Q (Stone, IAEA, INDC(NDS)-0833, 2021). A site's number counts its element's sites in the structure's order.", "Spin–orbit coupling is left out, which can move the gradients at and beside Tl, U and Te. In our tests it moved some heavy elements' by next to nothing, and Bi's in Bi₂Se₃ by over half.", "We haven't compared a gradient at Tl1 and Tl2 with measurement, so the known error doesn't cover it.", "The gradients are those of the magnetic state, whose order, uneven filling of the orbitals or slight distortion can give a site a gradient or an asymmetry that the structure's symmetry forbids. Where it makes a site's atoms differ, the largest is given. An NQR line leaves out the hyperfine field of that order, which would split it.", "The remaining notes are on the crystal's structure and ground state.", "A partly filled 5f shell has several states in r²SCAN, and a calculation can end in one that is up to 0.1 eV per atom above the lowest, with another gap and another ranking of the magnetic orders.", "The ground state's moments on uranium are the spins alone, without the orbital moments that spin–orbit coupling brings. The real moments on uranium, and their order, may be quite different, or they may vanish.", "The ground state's two gaps alone don't show whether spin–orbit coupling has inverted the bands.", "With spin–orbit coupling a gap in r²SCAN+rVV10 is usually too narrow, unless the bands are inverted, so it needn't be nearer the real one than the gap without.", "r²SCAN+rVV10 can choose the wrong magnetic order, or give one to a crystal that really has none."], "caution": "Some of these results are doubtful; see the notes after them.", "structure": {"cell": {"a": 20.616, "b": 4.563, "c": 9.715, "beta": 103.16}, "sites": [["Rb", "2a", 0, 0, 0], ["Tl", "2c", 0, 0, 0.5], ["Tl", "4i", 0.3441, 0, 0.1667], ["U", "4i", 0.3269, 0, 0.6665], ["Te", "4i", 0.173, 0, 0.563], ["Te", "4i", 0.1813, 0, 0.1216], ["Te", "4i", 0.4714, 0, 0.7218]], "relaxed_in": "r²SCAN+rVV10", "starting_structure": "a calculated one from the Alexandria database"}, "values": {"sites": {"Rb": {"Vzz_1e21_V_per_m2": 3.63, "asymmetry": 0.97, "isotope": "87Rb", "quadrupole_coupling_size_MHz": 11.7, "highest_NQR_line_MHz": 6.72}, "Tl1": {"Vzz_1e21_V_per_m2": 20.0, "asymmetry": 0.08}, "Tl2": {"Vzz_1e21_V_per_m2": -12.2, "asymmetry": 0.26}, "U": {"Vzz_1e21_V_per_m2": null}, "Te1": {"Vzz_1e21_V_per_m2": 4.0, "asymmetry": 0.05}, "Te2": {"Vzz_1e21_V_per_m2": -3.71, "asymmetry": 0.39}, "Te3": {"Vzz_1e21_V_per_m2": 6.97, "asymmetry": 0.7}}}, "ground_state": {"method": "r²SCAN+rVV10", "program": "dft", "energy_above_hull_meV_per_atom": 45, "magnetic_order": "antiferromagnetic"}, "notes_on_the_results": {"notes": ["In 10²¹ V/m², Vzz comes out as −7.78 (asymmetry 0.52) at U. That isn't given as a value, since the f shell may be partly filled, and this calculation can't be relied on for which of its orbitals are filled.", "Where the asymmetry is near 1, Vzz's sign and axis say little.", "The remaining notes are on the crystal's structure and ground state.", "In r²SCAN+rVV10, a gap as narrow as this crystal's is often half the real one, or less."]}, "run_times": {"this_property": ["r²SCAN+rVV10 single point with electric field gradients (12 atoms, 96 k-points, spin-polarised): 12 min on 16 vCPUs (Intel Xeon)."]}}